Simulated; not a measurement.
{"material": "amorphous SiO₂/largely crystalline HfO₂ with an oxide layer of 50% Dy and 50% Lu", "family": "dipole layers between amorphous silica and largely crystalline hafnia", "design": {"dopant": "Lu", "codopant": "Dy", "share": 50}, "added_cations_1e14_per_cm2": {"Dy": 3.63, "Lu": 3.63}, "method": "Learned potentials made this structure. NEP89 quenched the two films, and PET-MAD relaxed them, and then, with every mass set to 25 u, melted the middle of the stack at 5000 K, held it at 3200 K for 4.5 ps, cooled it to 1400 K in 9 ps and then to 100 K, and relaxed it. r²SCAN in our DFT code at 500 eV (PAW, Γ point, dipole correction) then relaxed it for up to 12 steps, towards 0.12 eV/Å. Atoms tagged 0 stayed where the potentials put them, and those tagged 2 moved as one body. The undoped stacks' and crystalline oxides' values were calculated beforehand in our DFT code, with the same PAW files. A threshold shift is the vacuum step of a blank, which is the same stack with a layer of HfO₂, less this stack's. The learned potential is poor for open 4f shells, so it melted Y in place of Dy, and only the DFT relaxation tells the two apart. There Dy is trivalent, with its 4f electrons held in the core, so their levels are left out of the gap.", "check_against_measurements": "This method missed its check: for six elements, differences between mean shifts were 0.32 V off, where 0.25 was allowed and predicting no change gives 0.44. That supports a large change's direction, and not its size. The other quantities are unchecked. Measured with Dy alone, in other stacks: about −0.25 V from a 1 nm cap, of which an unknown share reached the interface (Van Elshocht et al., Journal of Vacuum Science and Technology B 27, 209, 2009). No measured shift was compared for Lu.", "limits": "There is no silicon channel, gate metal or fixed charge, and the layer was put at the interface by hand. The potentials have no explicit long-range electrostatics. PET-MAD's energies favour large dipoles more than r²SCAN's do, so it probably exaggerates differences between layers. The slab's free faces can set its gap. The melt's height is fixed by an assumed volume for each oxide, which the added thickness mostly repeats.", "note": "This is one small glass. Its step scatters from glass to glass by 0.6 to 1.2 V, depending on the layer, so only the mean of many is a prediction. A state's shares are as our DFT code divides it among the atoms, and another division would give other shares.", "caution": "Some of these results are doubtful; see the notes after them.", "zero_of_the_shifts": "The blank only adds HfO₂ to HfO₂, which should shift nothing, yet its vacuum step lies 0.26 ± 0.05 V from that of the stack with no layer, for an unknown cause. So the zero of these shifts is unsure by about that much, and those from the blank were mostly more negative than the measured ones.", "threshold_shift_of_all_cells_V": {"mean": -0.386, "standard_error": 0.072, "cells": 128, "mean_from_the_stack_with_no_layer": -0.121}, "r2SCAN": {"vacuum_step_hafnia_less_silica_eV": -0.742, "slab_gap_eV": 3.883, "highest_filled_state_shares": {"O": 0.95, "Si": 0.0, "Hf": 0.05, "Lu": 0.0, "Dy": 0.0}, "lowest_empty_state_shares": {"O": 0.56, "Si": 0.01, "Hf": 0.3, "Lu": 0.09, "Dy": 0.05}, "threshold_shift_V": -1.12, "largest_force_left_eV_per_angstrom": 0.103, "dopants": {"Dy": {"effective_coordination_number": 5.11, "oxygen_bond_angstrom": 2.239, "share_of_its_oxygens_on_Si": 0.55, "share_of_its_oxygens_on_Hf": 0.5}, "Lu": {"effective_coordination_number": 5.15, "oxygen_bond_angstrom": 2.208, "share_of_its_oxygens_on_Si": 0.42, "share_of_its_oxygens_on_Hf": 0.58}}, "Si_O_Si_bridges": 41, "oxygens_on_one_Si": 14, "O_O_bonds": 0}, "structure_from_the_learned_potentials": {"cell_angstrom": [10.5, 10.5, 29.0], "elements": "O O O O Si O Si O O O O O Si O O Si Si Si O Si Si O O O Si O Si O O Si O O O Si O O O O O Si Si O O Si O O O O O Si Si O O O O O O Si Si O Si O O O Si Si O O Si O O Si O Hf Hf O O O O O O O O O O O O Hf O O Hf Hf O O O Hf Hf O O Hf O Hf Hf O Hf Hf Hf Hf O O Hf O Hf O O O O O O O O O O Hf O O O O Hf Hf Hf Hf O O O O Hf O Hf O O Hf O O Lu O Dy O O Dy Lu O O O O O Lu Lu O Dy O O O Dy", "tags": "01001111001000010100011011110001001000001110110010001011111100011010110121211222221112211222122211121112112111222212111121112122211212222221211111111111111111111111", "positions_angstrom": [[7.958, 3.794, 7.574], [6.252, 8.658, 9.979], [5.118, 6.359, 5.274], [9.864, 5.05, 6.023], [2.874, 9.784, 9.426], [0.766, 3.376, 9.851], [3.403, 2.049, 10.279], [2.649, 9.045, 10.833], [9.252, 0.925, 7.726], [0.346, 1.408, 5.593], [2.452, 2.478, 11.611], [6.62, 9.999, 7.588], [1.799, 3.466, 8.537], [5.679, 4.941, 7.363], [5.818, 0.955, 5.415], [1.284, 8.543, 11.548], [1.825, 1.175, 6.27], [5.657, 8.073, 11.382], [1.164, 7.209, 6.481], [4.845, 2.131, 5.966], [5.746, 4.946, 5.73], [6.502, 3.423, 9.627], [7.136, 2.255, 11.897], [1.703, 10.051, 6.276], [1.32, 3.699, 11.35], [4.607, 6.939, 11.093], [8.219, 6.622, 12.024], [8.514, 5.088, 12.497], [5.318, 7.782, 7.604], [0.31, 5.913, 7.055], [3.46, 8.271, 5.929], [3.253, 3.367, 9.298], [8.858, 8.914, 8.755], [5.643, 9.071, 8.537], [4.914, 1.637, 10.543], [2.117, 8.838, 8.354], [7.311, 4.863, 5.266], [4.976, 3.59, 5.214], [1.847, 2.175, 7.558], [2.095, 8.552, 6.756], [9.514, 7.559, 9.392], [4.402, 3.884, 12.916], [7.36, 0.842, 9.632], [9.296, 1.217, 6.096], [6.07, 10.03, 14.678], [1.69, 7.498, 12.687], [4.357, 10.012, 8.855], [9.771, 6.56, 8.081], [8.524, 6.767, 10.423], [6.4, 3.652, 8.047], [5.002, 7.804, 6.004], [8.697, 2.614, 5.52], [0.282, 7.95, 10.378], [8.28, 0.032, 5.547], [9.798, 0.402, 10.233], [6.813, 7.383, 12.355], [0.627, 9.926, 12.236], [8.721, 0.099, 9.037], [9.66, 0.171, 11.831], [1.849, 5.191, 11.516], [6.719, 10.214, 5.951], [3.318, 1.574, 5.692], [5.481, 2.404, 7.476], [0.445, 3.574, 12.743], [4.788, 10.124, 13.671], [8.514, 4.124, 6.078], [2.484, 0.83, 9.718], [6.064, 8.851, 5.326], [6.525, 2.004, 10.456], [5.077, 9.249, 12.352], [1.253, 4.799, 7.788], [4.546, 2.632, 13.869], [6.28, 2.385, 21.962], [5.538, 9.353, 19.372], [7.745, 2.382, 23.355], [5.278, 7.602, 20.175], [3.475, 9.688, 14.56], [1.027, 5.885, 21.966], [1.028, 9.389, 21.962], [1.03, 2.388, 21.972], [9.003, 9.398, 21.765], [3.791, 7.639, 23.721], [6.408, 2.88, 17.63], [5.187, 4.038, 20.056], [3.144, 2.844, 18.645], [6.597, 4.13, 23.784], [3.754, 9.399, 21.766], [7.323, 4.766, 17.021], [0.404, 5.873, 15.287], [3.79, 4.137, 23.732], [5.167, 7.633, 22.256], [7.75, 5.882, 23.354], [5.346, 5.53, 17.185], [1.352, 7.638, 23.774], [9.006, 2.386, 21.773], [5.161, 0.635, 22.254], [10.403, 7.37, 16.587], [8.625, 6.404, 16.818], [4.652, 8.919, 17.694], [10.411, 0.638, 22.257], [5.234, 0.707, 20.024], [10.034, 0.256, 16.441], [9.268, 9.478, 19.536], [6.603, 7.633, 23.78], [9.197, 5.793, 19.482], [3.33, 5.988, 16.519], [7.75, 9.387, 23.351], [2.476, 2.206, 16.788], [7.399, 9.404, 18.959], [2.148, 7.739, 16.621], [2.5, 5.885, 23.351], [6.277, 9.384, 21.966], [2.498, 2.386, 23.36], [9.037, 4.137, 23.728], [3.311, 6.048, 18.681], [1.346, 0.635, 23.784], [10.278, 0.621, 20.148], [8.932, 1.03, 17.965], [9.859, 7.62, 20.07], [0.7, 2.728, 18.122], [9.037, 0.634, 23.73], [7.251, 5.796, 19.008], [10.345, 4.206, 20.19], [5.214, 5.844, 19.265], [6.594, 0.635, 23.78], [10.188, 9.102, 17.819], [3.788, 0.638, 23.728], [1.349, 4.139, 23.786], [10.415, 7.638, 22.252], [4.992, 2.35, 18.934], [9.672, 2.364, 19.295], [10.414, 4.134, 22.26], [3.167, 2.489, 14.852], [9.004, 5.888, 21.768], [9.042, 7.639, 23.722], [3.757, 5.883, 21.768], [2.498, 9.39, 23.35], [3.754, 2.39, 21.774], [5.162, 4.131, 22.26], [4.33, 1.143, 17.081], [6.278, 5.881, 21.969], [3.184, 9.457, 16.491], [0.306, 5.846, 18.136], [8.368, 3.89, 15.494], [10.351, 4.118, 16.474], [8.355, 9.862, 12.215], [0.264, 5.902, 13.158], [4.398, 1.128, 13.172], [1.719, 0.246, 16.851], [3.642, 5.886, 12.61], [8.112, 9.165, 14.091], [5.982, 2.634, 14.645], [9.784, 1.441, 12.832], [2.21, 4.328, 16.722], [9.224, 7.434, 13.023], [3.831, 6.286, 14.721], [6.53, 1.269, 16.084], [8.308, 3.09, 13.338], [8.414, 0.577, 15.298], [1.867, 4.563, 19.177], [8.816, 3.965, 18.197], [9.945, 8.958, 15.338], [0.525, 2.048, 15.552], [1.397, 1.598, 13.514]]}, "structure_after_r2SCAN": {"cell_angstrom": [10.5, 10.5, 29.0], "elements": "O O O O Si O Si O O O O O Si O O Si Si Si O Si Si O O O Si O Si O O Si O O O Si O O O O O Si Si O O Si O O O O O Si Si O O O O O O Si Si O Si O O O Si Si O O Si O O Si O Hf Hf O O O O O O O O O O O O Hf O O Hf Hf O O O Hf Hf O O Hf O Hf Hf O Hf Hf Hf Hf O O Hf O Hf O O O O O O O O O O Hf O O O O Hf Hf Hf Hf O O O O Hf O Hf O O Hf O O Lu O Dy O O Dy Lu O O O O O Lu Lu O Dy O O O Dy", "tags": "01001111001000010100011011110001001000001110110010001011111100011010110121211222221112211222122211121112112111222212111121112122211212222221211111111111111111111111", "positions_angstrom": [[7.958, 3.794, 7.574], [6.275, 8.579, 9.934], [5.118, 6.359, 5.274], [9.864, 5.05, 6.023], [2.88, 9.761, 9.426], [0.767, 3.315, 9.836], [3.418, 2.006, 10.226], [2.674, 8.997, 10.82], [9.252, 0.925, 7.726], [0.346, 1.408, 5.593], [2.484, 2.37, 11.581], [6.62, 9.999, 7.588], [1.799, 3.466, 8.537], [5.679, 4.941, 7.363], [5.818, 0.955, 5.415], [1.326, 8.421, 11.512], [1.825, 1.175, 6.27], [5.661, 7.845, 11.25], [1.164, 7.209, 6.481], [4.845, 2.131, 5.966], [5.746, 4.946, 5.73], [6.513, 3.409, 9.625], [7.124, 2.164, 11.87], [1.703, 10.051, 6.276], [1.336, 3.566, 11.34], [4.613, 6.729, 10.893], [8.227, 6.436, 11.903], [8.585, 4.909, 12.306], [5.318, 7.782, 7.604], [0.31, 5.913, 7.055], [3.46, 8.271, 5.929], [3.255, 3.354, 9.289], [8.858, 8.914, 8.755], [5.643, 9.071, 8.537], [4.927, 1.597, 10.457], [2.117, 8.838, 8.354], [7.311, 4.863, 5.266], [4.976, 3.59, 5.214], [1.847, 2.175, 7.558], [2.095, 8.552, 6.756], [9.512, 7.55, 9.368], [4.499, 3.683, 12.847], [7.377, 0.818, 9.607], [9.296, 1.217, 6.096], [6.079, 9.739, 14.553], [1.721, 7.354, 12.621], [4.357, 10.012, 8.855], [9.771, 6.56, 8.081], [8.514, 6.711, 10.333], [6.4, 3.652, 8.047], [5.002, 7.804, 6.004], [8.697, 2.614, 5.52], [0.298, 7.878, 10.344], [8.28, 0.032, 5.547], [9.833, 0.344, 10.208], [6.781, 7.109, 12.24], [0.645, 9.785, 12.212], [8.734, 0.084, 9.024], [9.674, 0.008, 11.781], [1.906, 5.037, 11.528], [6.719, 10.214, 5.951], [3.318, 1.574, 5.692], [5.481, 2.404, 7.476], [0.437, 3.408, 12.699], [4.82, 9.895, 13.523], [8.514, 4.124, 6.078], [2.469, 0.801, 9.677], [6.064, 8.851, 5.326], [6.531, 1.971, 10.421], [5.069, 8.978, 12.241], [1.253, 4.799, 7.788], [4.645, 2.388, 13.752], [6.377, 1.94, 21.735], [5.666, 8.912, 19.129], [7.842, 1.938, 23.127], [5.4, 7.179, 19.949], [3.46, 9.5, 14.344], [1.124, 5.44, 21.738], [1.124, 8.945, 21.734], [1.127, 1.943, 21.744], [9.1, 8.953, 21.537], [3.888, 7.194, 23.494], [6.53, 2.507, 17.508], [5.236, 3.602, 19.872], [3.267, 2.454, 18.45], [6.694, 3.686, 23.557], [3.851, 8.954, 21.538], [7.421, 4.363, 16.89], [0.479, 5.58, 15.165], [3.886, 3.692, 23.504], [5.264, 7.188, 22.028], [7.846, 5.437, 23.126], [5.459, 5.148, 17.002], [1.449, 7.193, 23.546], [9.102, 1.941, 21.545], [5.258, 0.19, 22.027], [10.571, 7.025, 16.538], [8.812, 6.028, 16.976], [4.773, 8.523, 17.448], [10.508, 0.193, 22.029], [5.359, 0.253, 19.805], [10.145, -0.128, 16.298], [9.374, 9.054, 19.352], [6.699, 7.188, 23.553], [9.314, 5.381, 19.203], [3.447, 5.631, 16.379], [7.846, 8.942, 23.123], [2.597, 1.826, 16.624], [7.525, 8.927, 18.707], [2.241, 7.388, 16.488], [2.596, 5.44, 23.123], [6.374, 8.94, 21.738], [2.595, 1.942, 23.132], [9.134, 3.692, 23.501], [3.421, 5.661, 18.493], [1.442, 0.19, 23.556], [10.393, 0.194, 19.939], [9.027, 0.625, 17.796], [9.983, 7.192, 19.838], [0.848, 2.322, 17.953], [9.133, 0.19, 23.502], [7.329, 5.233, 18.881], [10.445, 3.794, 19.97], [5.316, 5.409, 19.09], [6.691, 0.19, 23.552], [10.402, 8.77, 17.689], [3.884, 0.193, 23.5], [1.446, 3.694, 23.558], [10.511, 7.193, 22.025], [5.09, 1.92, 18.768], [9.809, 1.953, 19.111], [10.51, 3.69, 22.032], [3.246, 2.169, 14.676], [9.101, 5.443, 21.541], [9.138, 7.194, 23.494], [3.854, 5.438, 21.541], [2.595, 8.945, 23.122], [3.851, 1.945, 21.546], [5.258, 3.687, 22.032], [4.459, 0.764, 16.899], [6.375, 5.436, 21.742], [3.291, 9.087, 16.27], [0.527, 5.408, 17.962], [8.504, 3.68, 15.307], [10.505, 3.765, 16.315], [8.386, 9.659, 12.12], [0.302, 5.757, 13.078], [4.572, 0.911, 12.998], [1.843, -0.135, 16.663], [3.762, 5.69, 12.524], [8.136, 8.896, 13.999], [6.032, 2.392, 14.611], [9.803, 1.264, 12.775], [2.354, 3.956, 16.517], [9.204, 7.229, 12.937], [3.969, 6.14, 14.614], [6.618, 0.933, 15.947], [8.453, 2.948, 13.202], [8.5, 0.22, 15.168], [2.007, 4.15, 19.043], [8.97, 3.519, 17.964], [9.967, 8.556, 15.254], [0.624, 1.694, 15.408], [1.446, 1.334, 13.399]]}, "notes_on_the_results": {"known_limit": "Where our DFT code holds a lanthanide's 4f shell in the core, it uses pslibrary's PAW files with an added f projector. That projector was set by agreement with VASP, so a repeat in VASP isn't wholly independent. "}, "run_times": ["melt and quench of 2 cells with the learned potential PET-MAD, 64 runs (164 atoms): 3,044 to 5,144 s each on 4 vCPUs (AMD EPYC).", "r²SCAN relaxation in our DFT code, 128 runs (164 atoms): 127 to 1,263 s each on 16 vCPUs (AMD EPYC, Intel Xeon).", "HSE06 single point in our DFT code, 4 runs (164 atoms): 567 to 900 s each on 16 vCPUs (AMD EPYC)."]}